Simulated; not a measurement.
{"formula": "Ir5Ga6", "space_group": "Immm", "property": "orbital make-up of the electronic states", "method": {"name": "r²SCAN, with Löwdin's projections of the states", "program": "our DFT code", "known_error": "In our tests on 61 crystals, our DFT code and VASP agreed within 0.05 eV on a centre and 1 point on a share nine times in ten, but another choice of orbitals often changes a share by 10 to 60% of itself, and typically moves a centre by 0.1 eV, or by 0.3 for an early metal's d and 0.7 for a metal's p."}, "notes": ["Our DFT code projects the states on free atoms' orbitals, made orthogonal by Löwdin's method, and our own script averages over energy, so counts and shares are approximate.", "A shell's centre is the mean energy of the middle 80% of its filled states, over all its element's atoms, and its marks are the means around their 10% and 90% points. Its count includes its share of the bonds, so a formally empty shell has one too.", "Energies are from the Fermi level, and states are counted down to −12 eV, or −17 for Ga 4s and Ga 4p. A shell may have gaps between its marks, so its centre is a mean and needn't be a level. Weight in a distant band can pull a mark far out, and the centre too.", "Densities of states are of both spins, and are converged to about 5%, except beside narrow peaks and in dips. Those at the Fermi level are averaged over about 0.1 eV, so beside a steep edge they take in its tail.", "The rest of the states lies in shells that aren't named, such as most elements' outer s, or in no orbital, as between the atoms. Most metals' empty p shells aren't projected on, so their neighbours' counts and shares take in part of that weight.", "These states are calculated without spin–orbit coupling, which would split Ir 5d."], "values": {"filled_shells": {"Ir 5d": {"electrons_per_atom": 8.1, "centre_eV": -3.36, "lower_mark_eV": -6.3, "upper_mark_eV": -1.4}, "Ga 4s": {"electrons_per_atom": 1.0, "centre_eV": -8.22, "lower_mark_eV": -10.9, "upper_mark_eV": -4.5}, "Ga 4p": {"electrons_per_atom": 2.1, "centre_eV": -5.03, "lower_mark_eV": -9.4, "upper_mark_eV": -1.5}}, "states_at_the_fermi_level_per_eV_per_atom": 0.3, "mean_states_per_eV_per_atom_in_ranges_from_the_fermi_level": {"−1.5 to 0 eV": 0.35, "−0.3 to 0 eV": 0.29, "0 to 0.3 eV": 0.29, "0 to 1.5 eV": 0.36}, "shares_at_the_fermi_level_percent": {"Ir 5d": 53, "Ga 4p": 30, "Ga 4s": 9, "the rest": 8}, "states_at_the_fermi_level_per_eV_per_atom_of_its_element": {"Ir 5d": 0.35, "Ga 4s": 0.049, "Ga 4p": 0.16}}, "structure": {"cell": {"a": 4.267, "b": 5.867, "c": 12.824}, "sites": [["Ir", "2a", 0, 0, 0], ["Ir", "4i", 0, 0, 0.3269], ["Ir", "4j", 0.5, 0, 0.1606], ["Ga", "4h", 0, 0.2279, 0.5], ["Ga", "8l", 0, 0.2618, 0.1604]], "relaxed_in": "r²SCAN", "starting_structure": "a calculated one from the Alexandria database"}, "ground_state": {"method": "r²SCAN", "program": "our DFT code", "energy_above_hull_meV_per_atom": 17, "magnetic_order": "none"}, "notes_on_the_results": {"notes": ["Within 1.5 eV of the Fermi level the density of states, per eV and atom and averaged over about 0.1 eV, is highest (0.86) at the lower end of that range. Within 1.5 eV of the Fermi level it is lowest (0.24) at +0.90 eV."]}, "run_times": {"this_property": ["Our DFT code, r²SCAN single point with density of states (11 atoms, 9×9×9 k-mesh, 16×16×16 k-mesh for the density of states): 61 s on 16 vCPUs (AMD EPYC)."]}}